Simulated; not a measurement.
{"formula": "Zr2WO4(PO4)2", "space_group": "Pbcn", "property": "point defect", "of": {"defect": "O vacancy", "site": ["O", "8d", 0.0279, 0.1698, 0.4168]}, "method": {"name": "r²SCAN supercell at one k-point, searched from several starting structures in PBEsol, corrected for its size, and set against HSE06's band edges", "program": "VASP 6.6.1, with our DFT code for the band edges and the permittivity, and pydefect 0.10.1 for the correction", "known_error": "Seven anion vacancies' levels were 0.6 eV from measured ones on average; formation energies were 0.5 eV off for Schottky and Frenkel pairs, nearly all in halides, and a like calculation of neutral oxygen vacancies was 0.8 eV off."}, "notes": ["Only the nearest neighbours are listed, so longer bonds may be left out. In such a compound of W, HSE06's gap may be too wide as well as too narrow, and the levels' depths err with it. The edges' error also passes into the formation energies of charged states, and of those with a shallow or localised carrier.", "The remaining notes are on the crystal's structure and ground state.", "In a wide-gap oxide of Ti, V, Nb, Ta, Mo or W, the gap in r²SCAN is typically 0 to 15% below the measured edge of absorption, by our tests."], "caution": "Some of these results are doubtful; see the notes after them.", "values": {"host_band_gap_eV": 5.28, "stable_charges": [2, 0], "further_charges_may_be_stable": true, "transition_levels": [{"charges": "+2/0", "above_valence_band_eV": 3.12, "below_conduction_band_eV": 2.15}], "formation_energy_with_fermi_level_at_valence_band_top_eV": {"+2": -3.63, "+1": 0.02, "0": 2.62}, "formation_energy_with_fermi_level_in_mid_gap_eV": 1.65, "growth_for_these_energies": {"favours_the_defect": "most", "chemical_potentials_from_elements_at_0_K_eV": {"O": -2.29}, "in_equilibrium_with": ["solid WO₃ from the Materials Project", "solid W₉O₂₆ (structure by analogy)"]}, "opposite_growth": {"chemical_potentials_from_elements_at_0_K_eV": {"O": -1.1}, "in_equilibrium_with": ["O₂ gas at 1000 K and 1 bar"], "adds_to_formation_energy_eV": 1.19}}, "structure": {"cell": {"a": 12.385, "b": 9.23, "c": 9.407}, "sites": [["Zr", "8d", 0.1307, 0.226, 0.0479], ["W", "4c", 0, 0.5384, 0.25], ["P", "8d", 0.1433, 0.1169, 0.3947], ["O", "8d", 0.0279, 0.1698, 0.4168], ["O", "8d", 0.0701, 0.3503, 0.8727], ["O", "8d", 0.0939, 0.4263, 0.1602], ["O", "8d", 0.1517, 0.0449, 0.9289], ["O", "8d", 0.1764, 0.1412, 0.239], ["O", "8d", 0.2192, 0.2008, 0.4935]], "relaxed_in": "r²SCAN", "starting_structure": "a calculated one from the Materials Project"}, "ground_state": {"method": "r²SCAN", "program": "our DFT code", "energy_above_hull_meV_per_atom": 5, "magnetic_order": "none"}, "notes_on_the_results": {"notes": ["Charges from +2 to 0 were calculated, in a supercell of 68 atoms whose images lie 9.2 Å apart. There, at one mean-value k-point, away from Γ, VASP relaxed eight defect structures with PBEsol, and then, with r²SCAN, the best at each charge that the defect held. A relaxation stops, often at its first step in the second functional, once it is predicted to gain under 4 meV more in the first or 8 meV in the second, and that gain is counted. One that runs out of steps may have up to 50 meV left. The size correction (after Kumagai and Oba) uses a static permittivity of 8.0 to 9.4 by axis. Of three sites it is on the one that is lowest at a charge of +2, by 0.58 and 0.64 eV in PBEsol. Its other charges were started only there, and on another site its levels may differ. Of the six sites that O has, only three were calculated.", "Aligned by the mean electrostatic potential, HSE06's valence-band top lies 0.78 eV below r²SCAN's, and its conduction-band bottom 0.36 eV above r²SCAN's, whose gap is 4.14 eV with the supercell's settings. These values leave out spin–orbit coupling, which narrows the ground state's gap by 0.02 eV. Unless it is said below, a deep level stays put while those edges move, so its depth changes by that edge's shift.", "The level (+2/0) takes more than one electron at once (negative U), and there the charge +1 lies 0.53 eV higher.", "At a charge of +2, one P atom nearby moves 1.0 Å away from the site, and then has 4 O at 1.50 to 1.68 Å. At a charge of 0, its nearest P (at first 1.53 Å away) moves about 0.4 Å inwards.", "These energies put the crystal 5 meV per atom above its competing phases of other formulas, which is within the functional's error, so it is taken as level with them, which narrows the chemical potentials' range or fixes them.", "No run was made at a negative charge, since the search stops where PBEsol shows no level of the defect's own for more electrons, so such a state isn't ruled out.", "O₂ is taken as no richer than at 1000 K and 1 bar, and all else is at 0 K. With the Fermi level less than 1.81 eV above the valence-band top its energy is below zero, so it would form until it had pushed the Fermi level back."]}, "run_times": {"this_property": ["Our DFT code, HSE06 single point with band energies (68 atoms, 4 k-points, bands at 3 k-points): 6.5 min on 32 vCPUs (AMD EPYC).", "Our DFT code, r²SCAN single point with band energies (68 atoms, 24 k-points, bands at 4 k-points): 24 s on 16 vCPUs (AMD EPYC).", "Our DFT code, r²SCAN DFPT Γ-point phonons, permittivity and Born charges with their ground state (68 atoms, 8 k-points, further k-points of its own for the field's response): 4.9 min on 16 vCPUs (AMD EPYC).", "pydefect, finite-size charge corrections, 8 runs: 2 to 3 s each on 4 vCPUs (AMD EPYC), summing to 21 s.", "Its runs, timed or not, include those on the perfect crystal, and any on an element, but not those behind its hull of competing phases."]}}